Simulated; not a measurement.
{"formula": "ScMoNi6", "space_group": "Pmm2", "property": "Bader charges", "method": {"name": "r²SCAN, with Bader's analysis of the density", "program": "our DFT code", "known_error": "In our tests on over 100 crystals, our DFT code's and VASP's mean charges of an element differed by 0.01 e in the median, and by about 0.3 e at most, in perchlorates, where our DFT code's match a calculation with all the electrons."}, "notes": ["A Bader charge is not an oxidation state: in a salt it's usually smaller, and in an alloy it also counts how the atoms share the space.", "Our own script averages the atoms' charges, and gives any maximum of the density on a bond between two like atoms of a non-metal or metalloid to those atoms.", "Electrons between the atoms, as in an electride, count as an atom's unless the density has a maximum there."], "structure": {"cell": {"a": 4.14, "b": 5.1, "c": 4.532}, "sites": [["Sc", "1a", 0, 0, 0], ["Mo", "1d", 0.5, 0.5, 0.3028], ["Ni", "1b", 0, 0.5, 0.9817], ["Ni", "1c", 0.5, 0, 0.3617], ["Ni", "2g", 0, 0.2577, 0.4922], ["Ni", "2h", 0.5, 0.2642, 0.8088]], "relaxed_in": "r²SCAN", "starting_structure": "a calculated one, made by putting other elements into a structure from the Materials Project or the Crystallography Open Database and relaxing it with the learned potential PET-OMat"}, "values": {"mean_charges_e": {"Sc": 1.52, "Mo": 0.72, "Ni": -0.37}, "mean_basin_volumes_Å3": {"Sc": 9.3, "Mo": 13.4, "Ni": 12.2}}, "ground_state": {"method": "r²SCAN", "program": "our DFT code", "energy_above_hull_meV_per_atom": 24, "magnetic_order": "none"}, "run_times": {"this_property": ["Our DFT code, r²SCAN single point with Bader charges (8 atoms, 896 k-points): 63 s on 4 vCPUs (AMD EPYC)."]}}